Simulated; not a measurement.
{"formula": "NbFeCo2", "space_group": "P4/mmm", "property": "relaxed structure and formation energy", "method": {"name": "r²SCAN", "program": "dft", "known_error": "On magnetic metals in our tests, it missed measured formation enthalpies by 0.08 eV per atom and volumes by 2% on average. Its competing phases and elements may have used any of our builds. Put on one zero, their energies agreed within 0.13 meV per atom in nine of ten, but about one magnetic run in fifty ended in another state."}, "notes": ["A learned potential took the relaxation's first steps, and DFT finished it. No distortion of lower symmetry was looked for, except any that an order of spins or orbitals brings, so the crystal may be unstable against one.", "The hull is built from a list of measured and predicted phases of these elements, in the same method. Most of those were relaxed by a learned potential and then loosely by DFT, which in a few left the potential's cell as it was.", "In our tests the cohesive energies of 22 transition metals missed by 0.4 eV per atom on average, and a compound carries its elements' errors in proportion.", "The states at the Fermi level are averaged over about 0.1 eV.", "The formation energy is relative to bcc Nb, ferromagnetic bcc Fe and ferromagnetic fcc Co (lower in r²SCAN than its usual form).", "Our list of phases has no other structure of this formula, so none was compared.", "r²SCAN puts the magnetic metals Cr, Fe and Co too low in energy beside many of their compounds, so one that has been made can seem unstable, most of all where that element is among its competing phases. In our tests, the formation energies of CoSb, Co₂P, Zr₂Co, HfCo₂, FeGe, FeSi and Cr₃Si lay about 0.1 to 0.2 eV per atom above measured ones, but those of Pt's alloys with Cr or Fe (CrPt₃, FePt, FePt₃ and Fe₃Pt) lay about as far below.", "r²SCAN can give a metal moments that are too large, or that the real one lacks, and can choose the wrong order."], "caution": "Some of these results are doubtful; see the notes after them.", "structure": {"cell": {"a": 4.247, "c": 2.913}, "sites": [["Nb", "1a", 0, 0, 0], ["Fe", "1c", 0.5, 0.5, 0], ["Co", "2e", 0, 0.5, 0.5]], "relaxed_in": "r²SCAN", "before_relaxation": {"source": "a calculated one from the Alexandria database", "space_group": "P4/mmm", "cell": {"a": 3.718, "c": 3.596}, "sites": [["Nb", "1a", 0, 0, 0], ["Fe", "1c", 0.5, 0.5, 0], ["Co", "2e", 0, 0.5, 0.5]]}}, "values": {"formation_energy_eV_per_atom": -0.026, "energy_above_hull_meV_per_atom": 147, "cohesive_energy_eV_per_atom": 5.16, "band_gap_eV": 0.0, "states_at_fermi_level_per_eV_per_atom": 0.51, "unenhanced_sommerfeld_coefficient_mJ_per_K2_per_mol_of_atoms": 1.21, "density_g_per_cm3": 8.42, "volume_Å3_per_atom": 13.14, "magnetic_order": "ferromagnetic", "kind_of_order_is_decided_in_this_method": true, "net_moment_μB_per_formula_unit": 6.39, "dimensions_of_bonding": 3, "is_polar": false, "nearest_neighbours_Å": {"Fe–Co": 2.58, "Nb–Co": 2.58}, "neighbours": {"Nb": "8 Co at 2.58 Å, 2 Nb at 2.91 Å and 4 Fe at 3.00 Å", "Fe": "8 Co at 2.58 Å, 2 Fe at 2.91 Å and 4 Nb at 3.00 Å", "Co": "4 Nb at 2.58 Å, 4 Fe at 2.58 Å and 6 Co (2 at 2.91 and 4 at 3.00 Å)"}, "lowest_mixture_of_other_formulas": [{"formula": "FeCo", "space_group": "Pm-3m", "share_of_atoms": 0.5, "formation_energy_eV_per_atom": -0.219, "structure_is_from": "the Materials Project"}, {"formula": "NbCo", "space_group": "Pm-3m", "share_of_atoms": 0.5, "formation_energy_eV_per_atom": -0.127, "structure_is_from": "the Materials Project"}], "energy_above_that_mixture_meV_per_atom": 147}, "notes_on_the_results": {"notes": ["The crystal's relaxation moved far from the starting structure."]}, "run_times": {"relaxation_and_ground_state": ["The learned potential PET-OMat, first guess at the structure, which DFT may not use (4 atoms): 11 s on 4 vCPUs (AMD EPYC).", "r²SCAN single point, 5 runs (4 atoms, spin-polarised): from 13 s (640 k-points, light settings) to 21 s (600 k-points, light settings) on 4 vCPUs (Intel Xeon), summing to 83 s.", "r²SCAN relaxation, 3 runs (4 atoms, spin-polarised): from 10 s (686 k-points, 5 steps) to 16 s (700 k-points, 7 steps) on 4 vCPUs (Intel Xeon), summing to 37 s.", "r²SCAN relaxation, 11 runs (spin-polarised): from 12 s (4 atoms, 3,872 k-points, 4 steps) to 1.8 min (16 atoms, 240 k-points, 16 steps) on 16 vCPUs, summing to 5.0 min.", "r²SCAN single point, 31 runs: from 4 s (4 atoms, 640 k-points, light settings) to 39 s (8 atoms, 300 k-points, spin-polarised, light settings) on 4 vCPUs (Intel Xeon), summing to 8.1 min.", "r²SCAN single point, 7 runs (spin-polarised): from 9 s (16 atoms, 256 k-points, light settings) to 82 s (16 atoms, 1,200 k-points) on 16 vCPUs, summing to 3.6 min.", "r²SCAN single point with band energies (4 atoms, 3,872 k-points, bands at 375 k-points, spin-polarised): 17 s on 16 vCPUs (Intel Xeon).", "Together these used 3.1 vCPU-hours."]}}